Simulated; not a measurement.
{"formula": "LiPbVCl6", "space_group": "P312", "property": "effective masses", "method": {"name": "r²SCAN+U without spin–orbit coupling or phonons, as the bare bands' conductivity masses, averaged over each edge's carriers at 300 K", "program": "The DFT code and BoltzTraP2 26.3.1"}, "notes": ["A carrier's mass is the harmonic mean over directions.", "The distance to the next band is the least at one k-point, among the states within 0.1 eV of the edge.", "Spin–orbit coupling on its heavy atoms can change the masses markedly.", "The moments are held in their order, which a real crystal may have lost at 300 K. Another order, even of nearly the same energy, can halve or double a heavy mass.", "Values are capped at 50 mₑ. A heavier mass is only rough, and the interpolation's noise can make it far too light.", "These masses can depend strongly on the U, and with the same U two codes differed by a quarter in one of our tests. Real carriers in such a crystal may hop as small polarons, which are left out.", "The remaining notes are on the crystal's structure and ground state.", "In our tests on five chlorides and bromides, the gap in r²SCAN with a U was up to 1.5 eV too narrow.", "r²SCAN+U can choose the wrong magnetic order, or give one to a crystal that really has none."], "caution": "Some of these results are doubtful; see the notes after them.", "values": {"electron_mass_mₑ": 31, "electron_masses_by_direction_mₑ": {"in the ab plane": 22, "along c": "over 50"}, "electron_density_of_states_mass_mₑ": 9.9, "effective_density_of_conduction_states_at_300_K_per_cm3": 7.9e+20, "distance_to_the_next_conduction_band_of_its_spin_eV": 1.17, "hole_mass_mₑ": 7.9, "hole_masses_by_direction_mₑ": {"in the ab plane": 6.5, "along c": 14}, "hole_density_of_states_mass_mₑ": 8.6, "effective_density_of_valence_states_at_300_K_per_cm3": 6.3e+20, "distance_to_the_next_valence_band_of_its_spin_eV": 0.04}, "structure": {"cell": {"a": 6.449, "c": 6.14}, "sites": [["Li", "1a", 0, 0, 0], ["Pb", "1d", "1/3", "2/3", 0.5], ["V", "1e", "2/3", "1/3", 0], ["Cl", "6l", 0.3501, 0.0394, 0.7773]], "relaxed_in": "r²SCAN+U (U = 1 eV on V)", "starting_structure": "a calculated one from the Alexandria database"}, "ground_state": {"method": "r²SCAN+U", "program": "dft", "energy_above_hull_meV_per_atom": 25, "magnetic_order": "antiferromagnetic"}, "notes_on_the_results": {"notes": ["Electrons: 21.5 mₑ in the ab plane and 200 along c, with a harmonic mean of 30.5. Their density-of-states mass, with all bands and valleys, is 9.95 mₑ. At the edge's own wavevector, the next band of its spin lies 1.23 eV higher. Among the states within 0.1 eV of the edge, that vertical distance falls to about 1.17 eV.", "The gap of these bands, 1.52 eV, is well under HSE06's, 2.83, but HSE06 can overstate the gaps of such compounds, so either may be the nearer.", "The magnetic cell is twice as large as the crystal's primitive cell. That folds the bands, so the next band can be the same one, brought from another wavevector."], "on_the_method": {"known_error": "We have no test on magnets or on bands as narrow as its electrons' and holes', whose masses depend strongly on the functional and the U, and whose real carriers often hop as small polarons."}}, "run_times": {"this_property": ["r²SCAN+U single point with band energies, 5 runs (18 atoms, 108 k-points, spin-polarised): from 15 s (bands at 1 k-point) to 3.6 min (bands at 320 k-points) on 16 vCPUs (Intel Xeon), summing to 8.1 min.", "BoltzTraP2, band interpolation and Boltzmann transport (18 atoms, 8 bands, 81 irreducible k-points): 4 s on 4 vCPUs (AMD EPYC).", "Together these used 2.2 vCPU-hours."]}}